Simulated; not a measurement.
{"series": "Crystals of M2(C4H10N2O2)(iPr)4 (C4H10N2O2 is CN([O-])CCN(C)[O-]; iPr is C[CH-]C)", "what_changes": "the metal M, or the crystal's form", "about": "These values are gathered from the members' own records, and the series may have further members that aren't given here. A pair of members is compared in the methods that have both. The methods disagree on it if two put it in opposite orders, each by more than any stated margin, and it's otherwise too close to tell if one is within that margin. Signs are counted likewise. A percentage is null where the mean size is within the margin. Agreement between methods doesn't show that they're right.", "quantities": [{"quantity": "the static energy of sublimation, in kJ/mol", "methods_and_checks": ["Plane-wave PAW DFT in VASP 6.6.1, at 520 eV, without spin–orbit coupling. rev-vdW-DF2 relaxed the crystal, with its cell and in its starting symmetry unless a mode at Γ proved clearly unstable, and the free molecule. r²SCAN-D4, r²SCAN+rVV10 and, in all but the dearest crystals, PBE0-D4 are single points on those structures. The compound is taken to stay this crystal and to evaporate whole: melting, other crystal forms, the loss of a ligand and decomposition weren't calculated, so a value doesn't show that it can be sublimed. In a check against measurements, rev-vdW-DF2 met our marks for enthalpies and temperatures, but missed our mark for changes between like compounds. They're mostly halides, carbonyls, cyclopentadienyls and β-diketonates, with no amide or alkoxide. Some vibrations, single points and gases' shapes were redone after its first scores. On 69 measured crystals the enthalpy's mean error was 13% in rev-vdW-DF2, 13% in r²SCAN-D4, 19% in r²SCAN+rVV10 and 11% in PBE0-D4, with biases of +8%, +3%, +17% and +3%. Part of that is the measurements', as two of one compound differ by 13% on average, in the 39 that have several. In rev-vdW-DF2 the change between 92 like pairs was off by 14 kJ/mol (81% of its mean size), with the right sign in 40 of the 53 changes of 10 kJ/mol or more. On 29, the kelvins at which a measured pressure is reached were off by 8%, 12%, 8% and 12%, in that order of methods, and the pressures by a mean 1.0, 1.6, 1.0 and 1.7 powers of ten. For the 16 metal-organics, hypothetical packings included, log10 of the calculated pressure over the measured one averaged +1.2, +1.9, +0.1 and +2.4, and 9 M(acac)3's entropies of sublimation were 12 to 20% too high, which r²SCAN+rVV10's high enthalpies offset. Hypothetical packings were off by 24% in 25 enthalpies and 15% in 6 temperatures, in rev-vdW-DF2. The worst temperature, ZrBr4's, was off by -44%."], "members": [{"member": "Ga2(C4H10N2O2)(iPr)4 in P-1, COD 7003669", "rev-vdW-DF2": 133.1, "r²SCAN-D4": 124.7, "r²SCAN+rVV10": 139.2, "PBE0-D4": 120.3}, {"member": "In2(C4H10N2O2)(iPr)4 in P-1, hypothetical, packed as its analogue in COD 7003669", "note": "In is larger than Ga, and has few and small ligands here, so the real compound may well form bridges, and be far less volatile.", "rev-vdW-DF2": 133.8, "r²SCAN-D4": 121.2, "r²SCAN+rVV10": 138.3, "PBE0-D4": 119.5}], "agreement": {"margin": 2.0, "all methods": {"on_each_member's_sign": {"agree": 2, "disagree": 0}, "on_each_pair's_order": {"agree": 0, "disagree": 0, "too_close_to_tell": 1}}, "r²SCAN-D4 against rev-vdW-DF2": {"on_each_member's_sign": {"agree": 2, "disagree": 0}, "on_each_pair's_order": {"agree": 0, "disagree": 0, "too_close_to_tell": 1}, "mean_difference": -10.5, "mean_absolute_difference_as_percent_of_the_mean_size": 7.9, "mean_absolute_difference_in_changes_between_members_as_percent_of_their_mean_size": null}, "r²SCAN+rVV10 against rev-vdW-DF2": {"on_each_member's_sign": {"agree": 2, "disagree": 0}, "on_each_pair's_order": {"agree": 0, "disagree": 0, "too_close_to_tell": 1}, "mean_difference": 5.3, "mean_absolute_difference_as_percent_of_the_mean_size": 4.0, "mean_absolute_difference_in_changes_between_members_as_percent_of_their_mean_size": null}, "PBE0-D4 against rev-vdW-DF2": {"on_each_member's_sign": {"agree": 2, "disagree": 0}, "on_each_pair's_order": {"agree": 0, "disagree": 0, "too_close_to_tell": 1}, "mean_difference": -13.6, "mean_absolute_difference_as_percent_of_the_mean_size": 10.2, "mean_absolute_difference_in_changes_between_members_as_percent_of_their_mean_size": null}}}]}